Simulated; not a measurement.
{"formula": "AgP15", "space_group": "P-1", "property": "effective masses", "method": {"name": "r²SCAN+rVV10 without spin–orbit coupling or phonons, as the bare bands' conductivity masses, averaged over each edge's carriers at 300 K", "program": "The DFT code and BoltzTraP2 26.3.1", "known_error": "In our tests against HSE06 with spin–orbit coupling, r²SCAN's mean masses were 8% off for the electrons of 12 semiconductors and 13% off for the holes of nine, which were mostly too light."}, "notes": ["A carrier's mass is the harmonic mean over directions.", "The distance to the next band is the least at one k-point, among the states within 0.1 eV of the edge.", "Coordinates of k are in the reciprocal axes of the conventional cell.", "The remaining notes are on the crystal's structure and ground state.", "The gap in r²SCAN+rVV10 is typically 20 to 30% too narrow, by our tests."], "structure": {"cell": {"a": 6.986, "b": 8.995, "c": 11.19, "alpha": 100.17, "beta": 99.12, "gamma": 106.04}, "sites": [["Ag", "2i", 0.1678, 0.2754, 0.5006], ["P", "2i", 0.0398, 0.8372, 0.3475], ["P", "2i", 0.0568, 0.4525, 0.2275], ["P", "2i", 0.1099, 0.2362, 0.8538], ["P", "2i", 0.1206, 0.6519, 0.6434], ["P", "2i", 0.1682, 0.8271, 0.0722], ["P", "2i", 0.1813, 0.4949, 0.9027], ["P", "2i", 0.1966, 0.0773, 0.1479], ["P", "2i", 0.2446, 0.6856, 0.3464], ["P", "2i", 0.2684, 0.0797, 0.3506], ["P", "2i", 0.2797, 0.8825, 0.7758], ["P", "2i", 0.3667, 0.5488, 0.6286], ["P", "2i", 0.4111, 0.7758, 0.21], ["P", "2i", 0.459, 0.5674, 0.8262], ["P", "2i", 0.449, 0.9979, 0.651], ["P", "2i", 0.4857, 0.177, 0.095]], "relaxed_in": "r²SCAN+rVV10", "starting_structure": "a calculated one from the Materials Project"}, "values": {"electron_mass_mₑ": 0.9, "electron_masses_by_direction_mₑ": {"at 30° from a": 0.62, "at 20° from c": 0.9, "at 28° from the normal to the ac plane": 1.7}, "electron_mass_within_layers_mₑ": 0.85, "electron_density_of_states_mass_mₑ": 1.0, "effective_density_of_conduction_states_at_300_K_per_cm3": 2.5e+19, "conduction_bottom_at": "zone-boundary point k = (0.5, −0.5, 0)", "distance_to_the_next_conduction_band_eV": 0.12, "hole_mass_mₑ": 0.83, "hole_masses_by_direction_mₑ": {"at 44° from the normal to the bc plane": 0.45, "at 40° from the normal to the ac plane": 0.79, "at 44° from a": 7.5}, "hole_mass_within_layers_mₑ": 0.77, "hole_density_of_states_mass_mₑ": 1.9, "effective_density_of_valence_states_at_300_K_per_cm3": 6.5e+19, "valence_top_at": "near k = (0.03, 0.33, 0.35)", "distance_to_the_next_valence_band_eV": 0.21}, "ground_state": {"method": "r²SCAN+rVV10", "program": "dft", "energy_above_hull_meV_per_atom": 6, "magnetic_order": "none"}, "run_times": {"this_property": ["r²SCAN+rVV10 single point with band energies, 5 runs (32 atoms, 18 k-points): from 17 s (bands at 50 k-points) to 2.2 min (bands at 320 k-points) on 16 vCPUs, summing to 6.2 min.", "r²SCAN+rVV10 single point with band energies (32 atoms, 18 k-points, bands at 1 k-point): 40 s on 4 vCPUs (AMD EPYC).", "BoltzTraP2, band interpolation and Boltzmann transport (32 atoms, 7 bands, 546 irreducible k-points): 5 s on 4 vCPUs (Intel Xeon).", "Together these used 1.7 vCPU-hours."]}}